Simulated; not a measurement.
{"formula": "Sr2Ir4SbAs3", "space_group": "P-4m2", "property": "orbital make-up of the electronic states", "method": {"name": "r²SCAN, with Löwdin's projections of the states", "program": "our DFT code", "known_error": "In our tests on 61 crystals, our DFT code and VASP agreed within 0.05 eV on a centre and 1 point on a share nine times in ten, but another choice of orbitals often changes a share by 10 to 60% of itself, and typically moves a centre by 0.1 eV, or by 0.3 for an early metal's d and 0.7 for a metal's p."}, "notes": ["Our DFT code projects the states on free atoms' orbitals, made orthogonal by Löwdin's method, and our own script averages over energy, so counts and shares are approximate.", "A shell's centre is the mean energy of the middle 80% of its filled states, over all its element's atoms, and its marks are the means around their 10% and 90% points. Its count includes its share of the bonds, so a formally empty shell has one too.", "Energies are from the Fermi level, and states are counted down to −12 eV, or −17 for Sb 5s, Sb 5p, As 4s and As 4p. A shell may have gaps between its marks, so its centre is a mean and needn't be a level. Weight in a distant band can pull a mark far out, and the centre too.", "Densities of states are of both spins, and are converged to about 5%, except beside narrow peaks and in dips. Those at the Fermi level are averaged over about 0.1 eV, so beside a steep edge they take in its tail.", "The rest of the states lies in shells that aren't named, such as most elements' outer s, or in no orbital, as between the atoms. Most metals' empty p shells aren't projected on, so their neighbours' counts and shares take in part of that weight.", "The empty d shell of Sr is projected on for the shares, and not for the counts.", "The d shell of Sr is wide enough to take in part of the neighbours' states, so its weight at the Fermi level can be too high.", "These states are calculated without spin–orbit coupling, which would split Ir 5d and Sb 5p."], "structure": {"cell": {"a": 4.341, "c": 10.362}, "sites": [["Sr", "2g", 0, 0.5, 0.2471], ["Ir", "1a", 0, 0, 0], ["Ir", "1b", 0.5, 0.5, 0], ["Ir", "2g", 0, 0.5, 0.6314], ["Sb", "1c", 0.5, 0.5, 0.5], ["As", "1d", 0, 0, 0.5], ["As", "2g", 0, 0.5, 0.8683]], "relaxed_in": "r²SCAN", "starting_structure": "a calculated one from the Alexandria database"}, "values": {"filled_shells": {"Ir 5d": {"electrons_per_atom": 8.1, "centre_eV": -3.1, "lower_mark_eV": -5.5, "upper_mark_eV": -1.2}, "Sb 5s": {"electrons_per_atom": 1.6, "centre_eV": -10.44, "lower_mark_eV": -12.7, "upper_mark_eV": -4.0}, "Sb 5p": {"electrons_per_atom": 3.3, "centre_eV": -4.48, "lower_mark_eV": -7.9, "upper_mark_eV": -0.8}, "As 4s": {"electrons_per_atom": 1.7, "centre_eV": -12.23, "lower_mark_eV": -13.2, "upper_mark_eV": -6.0}, "As 4p": {"electrons_per_atom": 3.6, "centre_eV": -4.8, "lower_mark_eV": -6.8, "upper_mark_eV": -1.2}}, "states_at_the_fermi_level_per_eV_per_atom": 0.42, "mean_states_per_eV_per_atom_in_ranges_from_the_fermi_level": {"−1.5 to 0 eV": 0.48, "−0.3 to 0 eV": 0.39, "0 to 0.3 eV": 0.56, "0 to 1.5 eV": 0.45}, "shares_at_the_fermi_level_percent": {"Ir 5d": 47, "As 4p": 18, "Sr 4d": 15, "Sb 5p": 8, "As 4s": 4, "Sb 5s": 2, "the rest": 7}, "states_at_the_fermi_level_per_eV_per_atom_of_its_element": {"Sr 4d": 0.32, "Ir 5d": 0.49, "Sb 5s": 0.073, "Sb 5p": 0.32, "As 4s": 0.057, "As 4p": 0.26}}, "ground_state": {"method": "r²SCAN", "program": "our DFT code", "energy_above_hull_meV_per_atom": 108, "magnetic_order": "none"}, "notes_on_the_results": {"notes": ["Within 1.5 eV of the Fermi level the density of states, per eV and atom and averaged over about 0.1 eV, is highest (0.88) at +0.35 eV. It stays above half of that from +0.03 to +0.68 eV. Within 1.5 eV of the Fermi level it is lowest (0.24) at +0.95 eV."]}, "run_times": {"this_property": ["Our DFT code, r²SCAN single point with density of states, 2 runs (10 atoms, 256 k-points, 1,575-point k-mesh for the density of states): 29 to 31 s each on 16 vCPUs (AMD EPYC).", "Of these, the runs added for the analysis of the shells (methods run: r²SCAN) used 7.7 vCPU-minutes.", "Of these, the runs added for the analysis of the Fermi level (methods run: r²SCAN) used 8.3 vCPU-minutes.", "A calculation may also rest on runs that weren't added for it."]}}